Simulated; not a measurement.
{"formula": "HgGeS", "space_group": "Pmmn", "property": "Bader charges", "method": {"name": "r²SCAN+rVV10, with Bader's analysis of the density", "program": "our DFT code", "known_error": "In our tests on over 100 crystals, our DFT code's and VASP's mean charges of an element differed by 0.01 e in the median, and by about 0.3 e at most, in perchlorates, where our DFT code's match a calculation with all the electrons."}, "notes": ["A Bader charge is not an oxidation state: in a salt it's usually smaller, and in an alloy it also counts how the atoms share the space.", "Our own script averages the atoms' charges, and gives any maximum of the density on a bond between two like atoms of a non-metal or metalloid to those atoms.", "Electrons between the atoms, as in an electride, count as an atom's unless the density has a maximum there.", "The values leave out spin–orbit coupling."], "structure": {"origin_choice": 2, "cell": {"a": 3.516, "b": 5.369, "c": 7.551}, "sites": [["Hg", "2a", 0.25, 0.25, 0.0412], ["Ge", "2b", 0.25, 0.75, 0.6125], ["S", "2a", 0.25, 0.25, 0.6069]], "relaxed_in": "r²SCAN+rVV10", "starting_structure": "a calculated one from the Alexandria database"}, "values": {"mean_charges_e": {"Hg": 0.01, "Ge": 0.84, "S": -0.86}, "mean_basin_volumes_Å3": {"Hg": 29.5, "Ge": 17.2, "S": 24.6}}, "ground_state": {"method": "r²SCAN+rVV10", "program": "our DFT code", "energy_above_hull_meV_per_atom": 83, "magnetic_order": "none"}, "notes_on_the_results": {"notes": ["The remaining notes are on the crystal's structure and ground state.", "The crystal's relaxation began in space group P2_1/m with 6 atoms in the primitive cell, and ended within 0.03 Å of the higher symmetry of space group Pmmn."]}, "run_times": {"this_property": ["Our DFT code, r²SCAN+rVV10 single point with Bader charges (6 atoms, 616 k-points): 10 s on 16 vCPUs (AMD EPYC)."]}}